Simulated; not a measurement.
{"formula": "SrCuScS3", "space_group": "Cmcm", "property": "self-trapping of a carrier as a small polaron", "of": {"carrier": "hole"}, "method": {"name": "r²SCAN supercell at one k-point, searched from several distortions in PBEsol, with the carrier's self-interaction avoided by taking its energy from an orbital of the distorted, neutral cell and its forces from a run with a twentieth of it", "program": "VASP 6.6.1, with our DFT code for the permittivities", "known_error": "In 34 cases in oxides and halides, of which only three were free holes, it agreed with measurement on whether a carrier traps itself."}, "notes": ["A starting distortion around a single atom was calculated for Cu and S, and for no other element.", "Only a few of the crystal's bonds and sites were distorted, so a trap elsewhere isn't ruled out.", "The remaining notes are on the crystal's structure and ground state.", "r²SCAN puts Cu's and Ag's filled d levels too high, so such a compound's gap is typically 0.6 to 1.1 eV too narrow, and can close."], "structure": {"cell": {"a": 3.827, "b": 12.906, "c": 9.744}, "sites": [["Sr", "4c", 0, 0.2522, 0.25], ["Cu", "4c", 0, 0.5292, 0.25], ["Sc", "4a", 0, 0, 0], ["S", "4c", 0, 0.9275, 0.25], ["S", "8f", 0, 0.3679, 0.5587]], "relaxed_in": "r²SCAN", "starting_structure": "a calculated one, made by putting other elements into a structure from the Materials Project or the Crystallography Open Database and relaxing it with the learned potential PET-OMat"}, "values": {"trapping_energy_eV": 0.0}, "ground_state": {"method": "r²SCAN", "program": "our DFT code", "energy_above_hull_meV_per_atom": 0, "magnetic_order": "none"}, "notes_on_the_results": {"notes": ["The supercell has 60 atoms, and its images lie 9.7 Å apart. In that cell, at one mean-value k-point, away from Γ, VASP relaxed six starting distortions with PBEsol, in which none bound the hole, and then the likeliest of them with r²SCAN. In r²SCAN, at that k-point, the undistorted cell's highest filled orbital is 52% on Cu and 44% on S, counting only what lies within spheres about the atoms.", "No self-trapped hole was found. From the likeliest starting structure it spread too far to count as localised in both functionals, even when the forces that it exerts on the atoms were artificially increased. So the trapping energy is given as 0. A large polaron, wider than the cell, isn't ruled out."]}, "run_times": {"this_property": ["Our DFT code, r²SCAN single point (12 atoms, 48 k-points): 9 s on 4 vCPUs (Intel Xeon).", "Our DFT code, r²SCAN DFPT Γ-point phonons, permittivity and Born charges with their ground state (12 atoms, 96 k-points, further k-points of its own for the field's response): 53 s on 16 vCPUs (AMD EPYC).", "pydefect, finite-size charge corrections: 2 s on 4 vCPUs (Intel Xeon)."]}}